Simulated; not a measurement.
{"property": "migration barrier of a dopant or an impurity", "host": "AlAs", "host_structure": "zinc-blende", "guest": "V", "defect": "interstitial V", "charge": 0, "unpaired_electrons": 5, "choice_of_charge": "A rough first look in r²SCAN tried the charges +4, +3, +2, +1 and 0, and set aside +3, for which it had no lowest form that held its carriers. This one was taken as the lowest of the rest over part of the gap. It needn't be the stable one at a given Fermi level.", "definition": "The highest point of the lowest path that was found on which the guest can travel without end in at least one direction, counted from the defect's lowest form (a form is a relaxed local minimum), at a fixed charge and spin. As for diffusion in equilibrium, the path needn't pass through that form, though a guest that starts there has to get out of it first. The guest may take a host atom's site while that atom stays beside it (within 3.3 Å for the lowest form, unless the path has a lower one, and about 4.7 Å on the way, or 0.3 Å more in the larger cell). It leaves out the energy to form the defect, and any trapping at others.", "method": "Plane-wave PAW DFT in our DFT code, on the host's r²SCAN lattice, with the supercell fixed and all atoms free. Forms were relaxed from many starts and joined by climbing-image elastic bands, in r²SCAN at 420 eV, in 64 sites with 2×2×2 k-points. The search then went on from its low forms and hops in 216 sites with one mean-value k-point. In all it took 136 relaxations and 71 bands in r²SCAN. r²SCAN's barrier is from single points on the deciding structures, at 520 eV with 2×2×2 k-points. HSE06's adds to each of those the change from r²SCAN to HSE06 in the 64-site cell, where both relaxed the forms and the bands. HSE06 had no search of its own. The number of unpaired electrons was held, and a path on which it changes could be lower. There is no zero-point, thermal, spin–orbit or added dispersion term.", "known_errors": "Against measured barriers of interstitials, r²SCAN missed 13 in covalent semiconductors, mostly silicon, by 0.11 eV on average (at worst 0.75 too low); 5 of H, Li and He in TiO₂, SnO₂ and In₂O₃ by 0.42 eV on average (at worst 1.15 too low); and 10 loosely measured ones, most in nitrides, by 0.43 eV on average (at worst 1.15 too low). HSE06 did about as well. None was of a halogen or in HfO₂, ZrO₂ or Al₂O₃, and a measured barrier can include trapping or be along a harder direction. The search can miss a lower form or path. A second one, with other random starts and twice the effort, moved 3 of 97 barriers by over 0.1 eV. VASP, on the same structures, came within 0.02 eV of 18 r²SCAN barriers of closed-shell defects in hosts with a gap, on average, and 0.11 at worst.", "migration_barrier_eV": {"r2SCAN": 1.02, "HSE06": 0.96}, "r2SCAN_barrier_is_for_travel": "in all three dimensions", "directions": {"about": "These are r²SCAN's as relaxed, and those by extent count from form A. Directions and planes are in the conventional cell, and stand for their equivalents, which together may span more dimensions than one path does. All but the lowest had a lighter search, and so are upper bounds.", "r2SCAN_barriers_by_extent_of_travel_eV": {"in all three dimensions": 1.03}}, "path": {"about": "Structures and energies here are r²SCAN's as relaxed, before the final single points, and energies count from form A. A letter stands for all of a form's copies by symmetry, and a hop may be taken either way. Up to five of the lowest forms are listed, with those on the path. Other atoms than those named may lie well off their sites.", "forms": {"A": {"r2SCAN_energy_eV": 0.0, "is": "V between the sites. Nearest to the guest are 4 As at 2.57 Å and 6 Al at 2.85 to 2.86 Å."}, "B": {"r2SCAN_energy_eV": 0.68, "is": "V between the sites. Nearest to the guest are 4 Al at 2.62 to 2.63 Å and 6 As at 2.77 to 2.88 Å."}}, "hops": [{"hop": 1, "between": ["A", "B"], "largest_moves": "V by 2.5 Å", "r2SCAN_energies_along_it_eV": [0.0, 0.44, 1.03, 0.88, 0.76, 0.68], "is_the_highest": true, "its_moments_or_occupations_change_on_the_way": true}], "a_sequence_of_hops_that_repeats": [1, 1], "at_the_highest_saddle": "Nearest to the guest are 3 As at 2.51 to 2.52 Å and 3 Al at 2.53 Å."}, "other_spins_with_energies_over_this_lowest_form": [{"unpaired_electrons": 3, "lowest_form_eV": {"r2SCAN_in_the_smaller_cell": 0.62}, "top_of_its_path_eV": {"r2SCAN_in_the_smaller_cell": 1.63}}, {"unpaired_electrons": 1, "lowest_form_eV": {"r2SCAN_in_the_smaller_cell": 0.49}, "top_of_its_path_eV": {"r2SCAN_in_the_smaller_cell": 1.96}}], "r2SCAN_as_relaxed_by_sites_in_the_supercell_eV": {"64": 1.03, "216": 1.03, "64, for the larger cell's form and saddle": 1.03}, "structures": {"about": "The cells are the host's r²SCAN ones. The atoms are those within 4.5 Å of the guest, in Å from it, as r²SCAN relaxed them. The saddle needn't lie beside the lowest form.", "space_group": "F-43m (216)", "conventional_cell_ang": [[5.678, 0.0, 0.0], [0.0, 5.678, 0.0], [0.0, 0.0, 5.678]], "supercell_ang": [[0.0, 0.0, 17.034], [17.034, 0.0, 0.0], [0.0, 17.034, 0.0]], "lowest_form": ["V 0.00 0.00 0.00", "As 1.48 -1.48 -1.48", "As -1.48 1.49 -1.48", "As -1.48 -1.48 1.49", "As 1.48 1.48 1.49", "Al 0.00 0.00 -2.85", "Al 0.00 -2.85 0.00", "Al 2.86 0.00 0.00", "Al -2.86 0.00 0.00", "Al 0.00 2.86 0.00", "Al 0.00 0.00 2.86"], "highest_saddle": ["V 0.00 0.00 0.00", "As -0.67 0.67 -2.33", "As 2.33 0.67 0.67", "As -0.67 -2.33 0.67", "Al 0.88 2.21 -0.88", "Al -2.21 -0.88 -0.87", "Al 0.87 -0.88 2.21", "Al -1.96 1.95 1.96", "As -0.60 3.50 0.60", "As -3.51 0.60 0.60", "As -0.60 0.60 3.51", "As 2.19 -2.20 -2.19", "Al 0.79 -0.79 -3.65", "Al 3.65 -0.79 -0.79", "Al 0.79 -3.66 -0.79"]}, "warnings_in_any_run_including_those_set_aside": {"cutoff_below_recommended": "The cutoff of 420 eV is below the recommended 500 eV.", "changed_orbitals": "An atom's p, d or f electrons moved to other orbitals or atoms between two SCF runs.", "neb_electronic_states": "The barrier may be based on energies from two different electronic states.", "neb_end_point": "The last end point has a residual force of 0.178 eV/Å, so the barrier from this end point is underestimated.", "barrier_in_doubt": "The barrier may be inaccurate.", "band_order_not_read": "Two electronic states cross at the path's highest point.", "gap_may_close": "At image 4 and the last end point: The band gap may be spurious or overestimated because this calculation uses exact exchange with too few k-points."}, "run_times": ["a first look at one charge, with several r²SCAN relaxations side by side, in our DFT code (65 atoms): 1,569 s on 16 vCPUs (AMD EPYC).", "a stretch of the search, which is many r²SCAN relaxations and elastic bands, in our DFT code, 20 runs (65 atoms): 702 to 8,345 s each on 16 vCPUs (AMD EPYC, Intel Xeon).", "r²SCAN single point, in our DFT code, 10 runs (65 atoms): 58 to 265 s each on 16 vCPUs (AMD EPYC, Intel Xeon).", "a stretch of the search, which is many r²SCAN relaxations and elastic bands, in our DFT code (217 atoms): 2,730 s on 32 vCPUs (AMD EPYC).", "r²SCAN single point, at the higher cutoff and on the finer mesh, in our DFT code, 2 runs (217 atoms): 640 to 762 s each on 16 vCPUs (AMD EPYC).", "relaxations in r²SCAN and then in HSE06, in our DFT code (65 atoms): 551 s on 16 vCPUs (AMD EPYC).", "elastic bands in r²SCAN and then in HSE06, with their ends' relaxations, in our DFT code (65 atoms): 1,446 s on 32 vCPUs (AMD EPYC).", "HSE06 single point, in our DFT code (65 atoms): 421 s on 16 vCPUs (AMD EPYC)."]}